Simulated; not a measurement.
{"material": "Ga on In₂AsP(001)", "family": "semiconductors under one contact", "design": {"semiconductor": "In2AsP", "face": "(001)", "contact": "Ga"}, "name": "Ga on In₂AsP(001)", "semiconductor": "In2AsP", "semiconductor_face": "(001)", "contact": "Ga", "contact_structure": "α-gallium", "contact_space_group": "Cmce", "spin": "none, so any magnetic order is left out", "terminating_element": null, "segregated_element": null, "method": "Periodic cells of alternating semiconductor and contact, each with two interfaces and its own orientation of the contact, which takes the strain. The learned potential PET-MAD chose each cell's endings and arrangement. Our DFT code then relaxed all but the semiconductor's middle in r²SCAN (PAW, 480 eV). A barrier joins r²SCAN's Fermi level to the bulk's HSE06 band edges through the electrostatic potential in that middle, with spin–orbit coupling in the valence edge. It and the interface energy are means of the cell's two interfaces. The interface energy is against the bulk semiconductor and the strained contact, whose strain energy is the learned potential's, at the chemical potentials given, which are in the middle of any range that is left free, and against the pure element for any added atoms. That with no reservoir has each cell at the potentials that favour it least, of those that the two crystals allow with the difference between the two mixed elements held as given. A relaxation has settled once its forces are under 0.12 eV/Å and the next step promises under 0.03 eV, or once they are under 0.35 eV/Å and two steps have gained under 0.03 eV.", "check_against_measurements": {"summary": "The calculated electron barriers were compared with 84 published values, for cleanly laid metals and a few silicides on 16 semiconductors, and their difference between two semiconductors under one contact was 0.42 eV off (root mean square), or 0.38 eV without two partly finished cases. Diamond, SiC, GaN and ZnO were then set aside, as their barriers had been 0.6 to 1.2 eV off in separate checks of changing the contact, and on the other eleven it was 0.30 eV off, against 0.58 eV for predicting none, with barriers that were 0.16 eV too low on average, and nearly 0.4 eV on ZnS, ZnTe and CdTe. The difference between two contacts on one III–V crystal was worse than predicting none, and so was that between two nitrides or other such compounds on Si or Ge. On Ge, counting a later comparison, six of the seven contacts that were calculated under 0.35 eV measure 0.49 to 0.60. The ordered alloys, InAs, GaSb, AlSb, AlP, BP, BAs, BeTe, CdSe, the polar faces of CdS, compound contacts on any of these but Si and Ge, hole barriers, interface energies and the effect of changing the face are unchecked.", "properties": {"electron barrier": {"bar": "missed, with an error in a change of 0.42 eV, against a bar of 0.40 and 1.50 for predicting no change, once two partly finished cases are counted", "least_change_taken_as_resolved": "0.45 eV"}}, "failed": {"a barrier's change between two contacts on one III–V crystal": "an error in a change of 0.22 eV, against a bar of 0.40 and 0.17 for predicting no change", "a barrier's change between two nitrides or other such compounds on Si or Ge": "an error in a change of 0.36 eV, against a bar of 0.40 and 0.26 for predicting no change"}}, "notes": ["arsenic's chemical potential is against its layers as r²SCAN relaxed them, which lie much further apart than in grey arsenic", "every interface is clean and at 0 K; the search lets the outer 3 to 4 Å of each crystal mix, which for a reactive metal can take up most or all of the contact, as that may be only 11 Å thick", "the search is short and can miss the lowest arrangement, and the barriers have no image lowering or band bending", "the k-mesh is shifted to leave out the zone's centre, so states at a band's very edge aren't sampled; a negative barrier means that the Fermi level lies in the band, and its size is rough", "VASP supplied the band edges' small steps from the k-mesh to the true extrema, and the spin–orbit shift", "the two mixed elements' chemical potentials differ as the energies of formation of InAs and InP do, or as nearly as the contact allows", "In₂AsP is an ordered crystal, which stands for the alloy with equal parts"], "caution": "Some of these results are doubtful; see the notes after them.", "electron_barrier_eV": 0.08, "hole_barrier_eV": 0.67, "hse06_band_gap_eV": 0.75, "interface_energy_J_per_m2": 0.28, "interface_energy_with_no_reservoir_J_per_m2": 0.45, "values_are": "means over the cells", "cells_without_a_result": 0, "barrier_standard_error_eV": 0.07, "barrier_standard_error_is": "from the 0.14 eV by which such a contact's cells usually scatter", "chemical_potentials_against_the_elements_eV": {"In": -0.37, "As": -0.39, "P": -0.37, "Ga": 0.0}, "cells": [{"contact_face": "(110)", "contact_strains_percent": [-3.6, -6.1], "area_angstrom2": 90.2, "formula": "As25Ga54In45P25", "electron_barrier_eV": -0.08, "hole_barrier_eV": 0.83, "interface_energy_J_per_m2": 0.26, "rough_electron_barriers_at_the_semiconductors_upper_and_lower_faces_from_the_field_in_its_middle_eV": [-0.02, -0.14], "k_mesh": [4, 4, 1], "largest_force_eV_per_angstrom": 0.064, "relaxation_settled": true, "thickest_mixed_layer_angstrom": 0.0, "contact_atoms": 54, "contact_atoms_over_3.6_angstrom_from_the_semiconductors": 41, "structure_from_the_learned_potential": {"lattice_angstrom": [[-8.495, 4.248, 0.0], [-4.247, -8.496, 0.0], [4.39, 0.253, 40.444]], "species": ["Ga", "Ga", "Ga", "Ga", "Ga", "Ga", "Ga", "Ga", "Ga", "Ga", "Ga", "Ga", "Ga", "Ga", "Ga", "Ga", "P", "P", "P", "P", "P", "In", "In", "In", "In", "In", "As", "As", "As", "As", "As", "In", "In", "In", "In", "In", "P", "P", "P", "P", "P", "In", "In", "In", "In", "In", "As", "As", "As", "As", "As", "In", "In", "In", "In", "In", "P", "P", "P", "P", "P", "In", "In", "In", "In", "In", "As", "As", "As", "As", "As", "In", "In", "In", "In", "In", "P", "P", "P", "P", "P", "In", "In", "In", "In", "In", "As", "As", "As", "As", "As", "In", "In", "In", "In", "In", "P", "P", "P", "P", "P", "In", "In", "In", "In", "In", "As", "As", "As", "As", "As", "Ga", "Ga", "Ga", "Ga", "Ga", "Ga", "Ga", "Ga", "Ga", "Ga", "Ga", "Ga", "Ga", "Ga", "Ga", "Ga", "Ga", "Ga", "Ga", "Ga", "Ga", "Ga", "Ga", "Ga", "Ga", "Ga", "Ga", "Ga", "Ga", "Ga", "Ga", "Ga", "Ga", "Ga", "Ga", "Ga", "Ga", "Ga"], "cartesian_positions_angstrom": [[-7.553, 2.295, -17.687], [-8.313, -3.622, -17.418], [-4.117, -0.93, -17.435], [-6.107, -4.44, -16.105], [-1.552, -2.398, -17.077], [-8.408, -0.948, -17.836], [-2.027, 0.211, -16.404], [-3.42, -4.116, -16.426], [-10.599, -4.376, -16.311], [-6.472, -0.013, -16.238], [-5.022, -2.169, -15.435], [-7.544, -2.209, -15.453], [-6.289, 2.061, -14.835], [-6.469, -6.452, -14.754], [-11.047, -2.137, -14.8], [-1.773, -1.761, -14.646], [-8.518, -6.374, -13.525], [-3.803, -2.085, -13.461], [-8.267, 2.165, -13.458], [-8.955, -2.097, -13.604], [-4.453, -6.424, -13.421], [-4.221, 0.039, -12.03], [-8.554, -4.224, -12.113], [-8.523, -0.008, -12.091], [-4.211, -4.248, -12.045], [-8.456, 4.245, -11.925], [-6.385, -0.039, -10.551], [-6.394, -4.198, -10.582], [-10.601, -0.0, -10.489], [-2.124, 0.013, -10.458], [-10.572, -4.246, -10.442], [-6.371, 2.084, -8.95], [-10.614, -2.112, -8.921], [-6.373, -6.32, -8.961], [-6.375, -2.126, -8.951], [-2.126, -2.119, -8.929], [-8.495, -6.372, -7.501], [-8.495, -2.124, -7.501], [-4.247, -6.372, -7.501], [-4.247, -2.124, -7.501], [-8.495, 2.124, -7.501], [-8.495, -4.248, -6.048], [-8.495, 0.0, -6.048], [-4.247, -4.248, -6.048], [-4.247, 0.0, -6.048], [0.0, 0.0, -6.048], [-10.618, -4.248, -4.501], [-10.618, 0.0, -4.501], [-6.371, -4.248, -4.501], [-6.371, 0.0, -4.501], [-2.124, 0.0, -4.501], [-6.371, 2.124, -2.952], [-10.618, -2.124, -2.952], [-6.371, -6.372, -2.952], [-6.371, -2.124, -2.952], [-2.124, -2.124, -2.952], [-8.495, -6.372, -1.5], [-8.495, -2.124, -1.5], [-4.247, -6.372, -1.5], [-4.247, -2.124, -1.5], [-8.495, 2.124, -1.5], [-8.495, -4.248, -0.047], [-8.495, 0.0, -0.047], [-4.247, -4.248, -0.047], [-4.247, 0.0, -0.047], [0.0, 0.0, -0.047], [-10.618, -4.248, 1.5], [-10.618, 0.0, 1.5], [-6.371, -4.248, 1.5], [-6.371, 0.0, 1.5], [-2.124, 0.0, 1.5], [-6.371, 2.124, 3.048], [-10.618, -2.124, 3.048], [-6.371, -6.372, 3.048], [-6.371, -2.124, 3.048], [-2.124, -2.124, 3.048], [-8.495, -6.372, 4.501], [-8.495, -2.124, 4.501], [-4.247, -6.372, 4.501], [-4.247, -2.124, 4.501], [-8.495, 2.124, 4.501], [-8.495, -4.248, 5.954], [-8.495, 0.0, 5.954], [-4.247, -4.248, 5.954], [-4.247, 0.0, 5.954], [0.0, 0.0, 5.954], [-10.618, -4.248, 7.501], [-10.618, 0.0, 7.501], [-6.371, -4.248, 7.501], [-6.371, 0.0, 7.501], [-2.124, 0.0, 7.501], [-6.413, 2.122, 9.052], [-10.624, -2.12, 9.026], [-6.37, -6.373, 9.034], [-6.349, -2.124, 9.055], [-2.121, -2.123, 9.038], [-8.504, -2.109, 10.476], [-8.508, -6.379, 10.463], [-4.241, -6.388, 10.49], [-8.536, 2.105, 10.551], [-4.209, -2.141, 10.528], [-8.517, -0.03, 11.995], [-4.244, 0.008, 11.931], [-8.502, -4.246, 11.881], [-4.231, -4.281, 11.964], [0.011, 0.003, 11.974], [-6.358, -0.029, 13.506], [-6.391, -4.04, 13.43], [-10.638, -0.438, 13.573], [-2.134, 0.422, 13.467], [-10.579, -4.456, 13.511], [-6.45, -6.002, 14.834], [-6.328, 1.995, 14.867], [-6.398, -2.059, 14.862], [-10.699, -2.502, 14.927], [-2.234, -3.454, 15.647], [-2.133, -0.895, 15.468], [-4.203, 2.263, 16.316], [-8.39, -2.164, 16.328], [-8.537, 2.033, 16.014], [-4.366, -2.068, 16.207], [-8.682, -4.19, 17.868], [-2.226, -6.406, 17.622], [-4.454, -6.468, 16.224], [-4.728, -8.632, 17.544], [-8.829, 0.012, 17.622], [-3.491, 0.069, 17.431], [-6.539, 2.308, 17.679], [-5.739, -4.404, 19.328], [-3.137, 2.132, 18.979], [-11.089, -4.071, 19.278], [-3.946, -4.304, 17.489], [-7.355, -2.224, 19.066], [-0.463, -2.265, 19.41], [-8.781, -4.614, 20.455], [-2.202, -4.371, 19.437], [-4.707, -1.914, 18.796], [-6.335, 0.236, 19.171], [-2.061, -0.231, 19.604], [-4.97, -5.181, 21.577], [-8.069, -0.994, 21.242], [-3.174, -2.348, 20.734], [-4.79, 1.2, 20.987], [-3.045, -7.261, 21.55], [-6.339, -1.731, 23.102], [-7.5, 1.574, 21.468], [-1.453, 0.814, 21.741], [-8.386, -3.363, 22.582], [-2.032, -4.957, 21.91]]}, "structure_relaxed_in_r2scan": {"lattice_angstrom": [[-8.495, 4.248, 0.0], [-4.247, -8.496, 0.0], [4.424, 0.2, 40.432]], "species": ["Ga", "Ga", "Ga", "Ga", "Ga", "Ga", "Ga", "Ga", "Ga", "Ga", "Ga", "Ga", "Ga", "Ga", "Ga", "Ga", "P", "P", "P", "P", "P", "In", "In", "In", "In", "In", "As", "As", "As", "As", "As", "In", "In", "In", "In", "In", "P", "P", "P", "P", "P", "In", "In", "In", "In", "In", "As", "As", "As", "As", "As", "In", "In", "In", "In", "In", "P", "P", "P", "P", "P", "In", "In", "In", "In", "In", "As", "As", "As", "As", "As", "In", "In", "In", "In", "In", "P", "P", "P", "P", "P", "In", "In", "In", "In", "In", "As", "As", "As", "As", "As", "In", "In", "In", "In", "In", "P", "P", "P", "P", "P", "In", "In", "In", "In", "In", "As", "As", "As", "As", "As", "Ga", "Ga", "Ga", "Ga", "Ga", "Ga", "Ga", "Ga", "Ga", "Ga", "Ga", "Ga", "Ga", "Ga", "Ga", "Ga", "Ga", "Ga", "Ga", "Ga", "Ga", "Ga", "Ga", "Ga", "Ga", "Ga", "Ga", "Ga", "Ga", "Ga", "Ga", "Ga", "Ga", "Ga", "Ga", "Ga", "Ga", "Ga"], "cartesian_positions_angstrom": [[-7.537, 2.317, -17.667], [-8.343, -3.608, -17.376], [-4.117, -0.946, -17.47], [-6.104, -4.422, -16.121], [-1.583, -2.423, -17.107], [-8.455, -0.922, -17.824], [-2.033, 0.191, -16.438], [-3.395, -4.149, -16.347], [-10.601, -4.349, -16.262], [-6.474, -0.02, -16.25], [-5.01, -2.18, -15.447], [-7.539, -2.191, -15.446], [-6.29, 2.044, -14.836], [-6.468, -6.46, -14.772], [-11.049, -2.14, -14.812], [-1.742, -1.764, -14.66], [-8.513, -6.378, -13.529], [-3.789, -2.087, -13.474], [-8.261, 2.157, -13.446], [-8.959, -2.098, -13.595], [-4.456, -6.429, -13.428], [-4.222, 0.033, -12.046], [-8.56, -4.226, -12.132], [-8.53, -0.014, -12.099], [-4.211, -4.253, -12.067], [-8.458, 4.245, -11.94], [-6.387, -0.042, -10.55], [-6.396, -4.201, -10.585], [-10.609, -0.002, -10.486], [-2.128, 0.008, -10.46], [-10.574, -4.251, -10.445], [-6.371, 2.081, -8.963], [-10.613, -2.117, -8.934], [-6.372, -6.324, -8.977], [-6.373, -2.132, -8.961], [-2.127, -2.123, -8.941], [-8.495, -6.372, -7.501], [-8.495, -2.124, -7.501], [-4.247, -6.372, -7.501], [-4.247, -2.124, -7.501], [-8.495, 2.124, -7.501], [-8.495, -4.248, -6.048], [-8.495, 0.0, -6.048], [-4.247, -4.248, -6.048], [-4.247, 0.0, -6.048], [0.0, 0.0, -6.048], [-10.618, -4.248, -4.501], [-10.618, 0.0, -4.501], [-6.371, -4.248, -4.501], [-6.371, 0.0, -4.501], [-2.124, 0.0, -4.501], [-6.371, 2.124, -2.952], [-10.618, -2.124, -2.952], [-6.371, -6.372, -2.952], [-6.371, -2.124, -2.952], [-2.124, -2.124, -2.952], [-8.495, -6.372, -1.5], [-8.495, -2.124, -1.5], [-4.247, -6.372, -1.5], [-4.247, -2.124, -1.5], [-8.495, 2.124, -1.5], [-8.495, -4.248, -0.047], [-8.495, 0.0, -0.047], [-4.247, -4.248, -0.047], [-4.247, 0.0, -0.047], [0.0, 0.0, -0.047], [-10.618, -4.248, 1.5], [-10.618, 0.0, 1.5], [-6.371, -4.248, 1.5], [-6.371, 0.0, 1.5], [-2.124, 0.0, 1.5], [-6.371, 2.124, 3.048], [-10.618, -2.124, 3.048], [-6.371, -6.372, 3.048], [-6.371, -2.124, 3.048], [-2.124, -2.124, 3.048], [-8.495, -6.372, 4.501], [-8.495, -2.124, 4.501], [-4.247, -6.372, 4.501], [-4.247, -2.124, 4.501], [-8.495, 2.124, 4.501], [-8.495, -4.248, 5.954], [-8.495, 0.0, 5.954], [-4.247, -4.248, 5.954], [-4.247, 0.0, 5.954], [0.0, 0.0, 5.954], [-10.618, -4.248, 7.501], [-10.618, 0.0, 7.501], [-6.371, -4.248, 7.501], [-6.371, 0.0, 7.501], [-2.124, 0.0, 7.501], [-6.408, 2.123, 9.06], [-10.626, -2.12, 9.04], [-6.363, -6.376, 9.044], [-6.353, -2.126, 9.062], [-2.117, -2.123, 9.047], [-8.506, -2.104, 10.478], [-8.503, -6.381, 10.457], [-4.24, -6.387, 10.503], [-8.53, 2.116, 10.549], [-4.213, -2.144, 10.519], [-8.513, -0.022, 12.003], [-4.25, 0.004, 11.931], [-8.486, -4.249, 11.884], [-4.227, -4.275, 11.982], [0.012, 0.004, 12.002], [-6.358, -0.024, 13.492], [-6.387, -4.04, 13.437], [-10.627, -0.406, 13.58], [-2.153, 0.404, 13.462], [-10.557, -4.467, 13.494], [-6.455, -6.011, 14.843], [-6.32, 1.988, 14.886], [-6.435, -2.043, 14.874], [-10.693, -2.5, 14.902], [-2.244, -3.456, 15.694], [-2.147, -0.879, 15.5], [-4.212, 2.273, 16.324], [-8.379, -2.118, 16.404], [-8.54, 2.086, 15.999], [-4.375, -2.087, 16.208], [-8.674, -4.168, 17.882], [-2.265, -6.432, 17.634], [-4.417, -6.473, 16.178], [-4.684, -8.6, 17.557], [-8.854, 0.06, 17.595], [-3.524, 0.046, 17.496], [-6.553, 2.338, 17.69], [-5.768, -4.374, 19.402], [-3.133, 2.144, 18.947], [-11.066, -4.11, 19.348], [-4.04, -4.346, 17.503], [-7.374, -2.208, 19.133], [-0.448, -2.242, 19.374], [-8.739, -4.629, 20.468], [-2.242, -4.312, 19.371], [-4.688, -1.959, 18.827], [-6.332, 0.228, 19.094], [-2.045, -0.216, 19.597], [-4.969, -5.229, 21.592], [-8.102, -1.017, 21.335], [-3.121, -2.329, 20.78], [-4.804, 1.216, 20.943], [-3.052, -7.228, 21.576], [-6.321, -1.769, 23.029], [-7.493, 1.554, 21.448], [-1.436, 0.777, 21.743], [-8.324, -3.443, 22.618], [-2.066, -4.867, 21.827]]}}, {"contact_face": "(110)", "contact_strains_percent": [-3.6, -6.1], "area_angstrom2": 36.1, "formula": "As10Ga24In18P10", "electron_barrier_eV": 0.13, "hole_barrier_eV": 0.62, "interface_energy_J_per_m2": 0.35, "k_mesh": [4, 4, 1], "largest_force_eV_per_angstrom": 0.116, "relaxation_settled": true, "thickest_mixed_layer_angstrom": 0.0, "contact_atoms": 24, "contact_atoms_over_3.6_angstrom_from_the_semiconductors": 20, "structure_from_the_learned_potential": {"lattice_angstrom": [[4.247, 4.248, 0.0], [-4.247, 4.248, 0.0], [-0.868, -2.314, 41.711]], "species": ["Ga", "Ga", "Ga", "Ga", "Ga", "Ga", "Ga", "Ga", "P", "P", "In", "In", "As", "As", "In", "In", "P", "P", "In", "In", "As", "As", "In", "In", "P", "P", "In", "In", "As", "As", "In", "In", "P", "P", "In", "In", "As", "As", "In", "In", "P", "P", "In", "In", "As", "As", "Ga", "Ga", "Ga", "Ga", "Ga", "Ga", "Ga", "Ga", "Ga", "Ga", "Ga", "Ga", "Ga", "Ga", "Ga", "Ga"], "cartesian_positions_angstrom": [[1.665, 6.332, -17.644], [1.665, 2.084, -17.644], [-4.16, 4.243, -17.546], [0.087, 4.244, -17.546], [2.329, 4.25, -16.094], [-1.918, 4.25, -16.094], [2.098, 6.375, -14.744], [2.099, 2.127, -14.744], [-0.008, 2.134, -13.52], [-0.008, 6.381, -13.519], [-0.001, 4.258, -12.048], [-0.0, 0.01, -12.049], [-2.122, 4.253, -10.508], [2.126, 4.253, -10.508], [2.123, 2.129, -8.951], [2.124, 6.377, -8.951], [0.0, 6.372, -7.501], [0.0, 2.124, -7.501], [0.0, 0.0, -6.048], [0.0, 4.248, -6.048], [2.124, 4.248, -4.501], [-2.124, 4.248, -4.501], [2.124, 2.124, -2.952], [2.124, 6.372, -2.952], [0.0, 6.372, -1.5], [0.0, 2.124, -1.5], [0.0, 0.0, -0.047], [0.0, 4.248, -0.047], [2.124, 4.248, 1.5], [-2.124, 4.248, 1.5], [2.124, 2.124, 3.048], [2.124, 6.372, 3.048], [0.0, 6.372, 4.501], [0.0, 2.124, 4.501], [0.0, 0.0, 5.954], [0.0, 4.248, 5.954], [2.124, 4.248, 7.501], [-2.124, 4.248, 7.501], [2.121, 2.124, 9.046], [2.121, 6.372, 9.046], [-0.002, 2.117, 10.505], [-0.001, 6.365, 10.506], [4.246, 4.241, 11.945], [-0.001, 4.241, 11.945], [-2.124, 4.236, 13.53], [2.124, 4.236, 13.531], [-2.13, 2.102, 14.84], [-2.13, 6.35, 14.839], [-0.001, 2.28, 16.246], [-0.002, 6.527, 16.246], [2.136, 5.869, 17.708], [-2.112, 5.869, 17.708], [0.113, -0.002, 17.849], [0.113, 4.246, 17.849], [-1.662, 3.495, 19.501], [2.586, 3.495, 19.502], [1.383, 5.534, 20.351], [1.383, 1.286, 20.351], [-0.566, 6.39, 21.495], [-0.566, 2.142, 21.494], [-1.584, 4.229, 22.437], [2.663, 4.229, 22.437]]}, "structure_relaxed_in_r2scan": {"lattice_angstrom": [[4.247, 4.248, 0.0], [-4.247, 4.248, 0.0], [-1.339, -2.708, 41.255]], "species": ["Ga", "Ga", "Ga", "Ga", "Ga", "Ga", "Ga", "Ga", "P", "P", "In", "In", "As", "As", "In", "In", "P", "P", "In", "In", "As", "As", "In", "In", "P", "P", "In", "In", "As", "As", "In", "In", "P", "P", "In", "In", "As", "As", "In", "In", "P", "P", "In", "In", "As", "As", "Ga", "Ga", "Ga", "Ga", "Ga", "Ga", "Ga", "Ga", "Ga", "Ga", "Ga", "Ga", "Ga", "Ga", "Ga", "Ga"], "cartesian_positions_angstrom": [[1.564, 6.267, -17.524], [1.565, 2.019, -17.524], [-4.23, 4.044, -17.5], [0.018, 4.044, -17.5], [2.304, 4.306, -16.071], [-1.943, 4.306, -16.071], [2.095, 6.47, -14.699], [2.095, 2.222, -14.699], [-0.028, 2.104, -13.504], [-0.028, 6.352, -13.504], [-0.018, 4.227, -12.038], [-0.018, -0.021, -12.038], [-2.14, 4.245, -10.492], [2.108, 4.245, -10.492], [2.122, 2.123, -8.949], [2.122, 6.371, -8.949], [0.0, 6.372, -7.501], [0.0, 2.124, -7.501], [0.0, 0.0, -6.048], [0.0, 4.248, -6.048], [2.124, 4.248, -4.501], [-2.124, 4.248, -4.501], [2.124, 2.124, -2.952], [2.124, 6.372, -2.952], [0.0, 6.372, -1.5], [0.0, 2.124, -1.5], [0.0, 0.0, -0.047], [0.0, 4.248, -0.047], [2.124, 4.248, 1.5], [-2.124, 4.248, 1.5], [2.124, 2.124, 3.048], [2.124, 6.372, 3.048], [0.0, 6.372, 4.501], [0.0, 2.124, 4.501], [0.0, 0.0, 5.954], [0.0, 4.248, 5.954], [2.124, 4.248, 7.501], [-2.124, 4.248, 7.501], [2.114, 2.123, 9.047], [2.114, 6.371, 9.047], [-0.009, 2.125, 10.501], [-0.009, 6.373, 10.501], [4.232, 4.249, 11.956], [-0.015, 4.249, 11.956], [-2.136, 4.232, 13.532], [2.111, 4.232, 13.532], [-2.17, 2.101, 14.835], [-2.17, 6.349, 14.835], [-0.024, 2.304, 16.232], [-0.024, 6.552, 16.232], [2.056, 5.841, 17.789], [-2.191, 5.841, 17.789], [-0.095, 0.061, 17.61], [-0.096, 4.309, 17.61], [-1.555, 3.337, 19.51], [2.692, 3.337, 19.51], [0.643, 4.961, 19.965], [0.643, 0.714, 19.965], [-0.449, 6.471, 21.512], [-0.449, 2.223, 21.511], [-2.296, 4.088, 21.93], [1.952, 4.088, 21.93]]}}, {"contact_face": "(010)", "contact_strains_percent": [-4.9, -6.1], "area_angstrom2": 36.1, "formula": "As10Ga32In18P10", "electron_barrier_eV": 0.16, "hole_barrier_eV": 0.59, "interface_energy_J_per_m2": 0.23, "k_mesh": [4, 4, 1], "largest_force_eV_per_angstrom": 0.102, "relaxation_settled": true, "thickest_mixed_layer_angstrom": 0.0, "contact_atoms": 32, "contact_atoms_over_3.6_angstrom_from_the_semiconductors": 28, "structure_from_the_learned_potential": {"lattice_angstrom": [[4.247, 4.248, 0.0], [-4.247, 4.248, 0.0], [0.093, -0.18, 45.761]], "species": ["Ga", "Ga", "Ga", "Ga", "Ga", "Ga", "Ga", "Ga", "P", "P", "In", "In", "As", "As", "In", "In", "P", "P", "In", "In", "As", "As", "In", "In", "P", "P", "In", "In", "As", "As", "In", "In", "P", "P", "In", "In", "As", "As", "In", "In", "P", "P", "In", "In", "As", "As", "Ga", "Ga", "Ga", "Ga", "Ga", "Ga", "Ga", "Ga", "Ga", "Ga", "Ga", "Ga", "Ga", "Ga", "Ga", "Ga", "Ga", "Ga", "Ga", "Ga", "Ga", "Ga", "Ga", "Ga"], "cartesian_positions_angstrom": [[0.012, 0.045, -17.616], [0.012, 4.293, -17.617], [-1.604, 2.13, -17.57], [-1.604, 6.378, -17.57], [1.99, 4.246, -16.127], [-2.257, 4.246, -16.127], [2.132, 6.365, -14.734], [-2.115, 6.365, -14.734], [0.001, 2.137, -13.52], [0.001, 6.38, -13.519], [0.003, 0.01, -12.048], [0.003, 4.258, -12.046], [2.127, 4.254, -10.505], [-2.123, 4.253, -10.505], [2.123, 2.13, -8.95], [2.123, 6.378, -8.95], [0.0, 6.372, -7.501], [0.0, 2.124, -7.501], [0.0, 0.0, -6.048], [0.0, 4.248, -6.048], [2.124, 4.248, -4.501], [-2.124, 4.248, -4.501], [2.124, 2.124, -2.952], [2.124, 6.372, -2.952], [0.0, 6.372, -1.5], [0.0, 2.124, -1.5], [0.0, 0.0, -0.047], [0.0, 4.248, -0.047], [2.124, 4.248, 1.5], [-2.124, 4.248, 1.5], [2.124, 2.124, 3.048], [2.124, 6.372, 3.048], [0.0, 6.372, 4.501], [0.0, 2.124, 4.501], [0.0, 0.0, 5.954], [0.0, 4.248, 5.954], [2.124, 4.248, 7.501], [-2.124, 4.248, 7.501], [2.119, 2.125, 9.046], [2.119, 6.373, 9.046], [-0.003, 2.123, 10.504], [-0.004, 6.37, 10.504], [-0.004, 8.496, 11.951], [-0.004, 4.248, 11.951], [-2.128, 4.236, 13.527], [2.121, 4.236, 13.526], [-2.123, 6.365, 14.831], [-2.123, 2.117, 14.831], [-0.003, 1.987, 16.218], [-0.003, 6.235, 16.218], [-0.01, 4.248, 17.694], [-0.01, 8.496, 17.694], [-2.132, 2.66, 17.69], [2.115, 2.659, 17.69], [-0.005, 4.278, 20.171], [-0.005, 8.526, 20.171], [-2.125, 5.833, 19.998], [2.122, 5.833, 19.998], [-2.122, 3.74, 21.728], [2.126, 3.74, 21.728], [0.008, 2.152, 21.675], [0.008, 6.4, 21.675], [-2.152, 4.423, 24.124], [2.096, 4.423, 24.124], [-0.065, 1.801, 24.123], [-0.065, 6.049, 24.123], [-0.06, 8.158, 25.682], [-0.06, 3.91, 25.681], [1.994, 6.513, 25.788], [-2.253, 6.513, 25.788]]}, "structure_relaxed_in_r2scan": {"lattice_angstrom": [[4.247, 4.248, 0.0], [-4.247, 4.248, 0.0], [0.153, -0.141, 45.589]], "species": ["Ga", "Ga", "Ga", "Ga", "Ga", "Ga", "Ga", "Ga", "P", "P", "In", "In", "As", "As", "In", "In", "P", "P", "In", "In", "As", "As", "In", "In", "P", "P", "In", "In", "As", "As", "In", "In", "P", "P", "In", "In", "As", "As", "In", "In", "P", "P", "In", "In", "As", "As", "Ga", "Ga", "Ga", "Ga", "Ga", "Ga", "Ga", "Ga", "Ga", "Ga", "Ga", "Ga", "Ga", "Ga", "Ga", "Ga", "Ga", "Ga", "Ga", "Ga", "Ga", "Ga", "Ga", "Ga"], "cartesian_positions_angstrom": [[0.078, -0.0, -17.505], [0.078, 4.248, -17.505], [-1.444, 2.117, -17.512], [-1.444, 6.365, -17.512], [2.057, 4.245, -16.1], [-2.19, 4.245, -16.1], [2.128, 6.367, -14.698], [-2.12, 6.367, -14.698], [0.002, 2.124, -13.485], [0.002, 6.371, -13.485], [-0.004, -0.001, -12.025], [-0.004, 4.247, -12.025], [2.12, 4.248, -10.483], [-2.127, 4.248, -10.483], [2.124, 2.124, -8.945], [2.124, 6.372, -8.945], [0.0, 6.372, -7.501], [0.0, 2.124, -7.501], [0.0, 0.0, -6.048], [0.0, 4.248, -6.048], [2.124, 4.248, -4.501], [-2.124, 4.248, -4.501], [2.124, 2.124, -2.952], [2.124, 6.372, -2.952], [0.0, 6.372, -1.5], [0.0, 2.124, -1.5], [0.0, 0.0, -0.047], [0.0, 4.248, -0.047], [2.124, 4.248, 1.5], [-2.124, 4.248, 1.5], [2.124, 2.124, 3.048], [2.124, 6.372, 3.048], [0.0, 6.372, 4.501], [0.0, 2.124, 4.501], [0.0, 0.0, 5.954], [0.0, 4.248, 5.954], [2.124, 4.248, 7.501], [-2.124, 4.248, 7.501], [2.125, 2.124, 9.045], [2.125, 6.372, 9.045], [0.002, 2.125, 10.491], [0.002, 6.373, 10.491], [0.001, 8.496, 11.939], [0.001, 4.248, 11.939], [-2.122, 4.252, 13.5], [2.126, 4.252, 13.5], [-2.133, 6.376, 14.801], [-2.133, 2.128, 14.801], [-0.003, 2.072, 16.201], [-0.003, 6.32, 16.201], [0.02, 4.349, 17.619], [0.02, 8.597, 17.619], [-2.125, 2.834, 17.61], [2.122, 2.834, 17.61], [-0.108, 4.113, 20.058], [-0.108, 8.361, 20.058], [-2.017, 6.027, 19.907], [2.231, 6.027, 19.907], [-2.209, 3.962, 21.641], [2.038, 3.962, 21.641], [0.135, 1.995, 21.598], [0.135, 6.243, 21.598], [-2.086, 4.155, 24.103], [2.161, 4.155, 24.103], [-0.231, 1.939, 24.049], [-0.231, 6.187, 24.049], [0.04, 8.311, 25.637], [0.04, 4.063, 25.637], [1.837, 6.281, 25.804], [-2.41, 6.281, 25.804]]}}, {"contact_face": "(010)", "contact_strains_percent": [-4.9, -6.1], "area_angstrom2": 90.2, "formula": "As25Ga65In45P26", "electron_barrier_eV": 0.12, "hole_barrier_eV": 0.63, "interface_energy_J_per_m2": 0.27, "rough_electron_barriers_at_the_semiconductors_upper_and_lower_faces_from_the_field_in_its_middle_eV": [0.18, 0.07], "k_mesh": [4, 4, 1], "largest_force_eV_per_angstrom": 0.065, "relaxation_settled": true, "thickest_mixed_layer_angstrom": 1.3, "contact_atoms": 65, "contact_atoms_over_3.6_angstrom_from_the_semiconductors": 47, "structure_from_the_learned_potential": {"lattice_angstrom": [[-8.495, 4.248, 0.0], [-4.247, -8.496, 0.0], [3.489, 2.935, 42.694]], "species": ["Ga", "Ga", "Ga", "Ga", "Ga", "Ga", "Ga", "Ga", "Ga", "Ga", "Ga", "Ga", "Ga", "Ga", "Ga", "Ga", "Ga", "Ga", "P", "P", "P", "P", "In", "In", "In", "In", "In", "As", "As", "As", "As", "As", "In", "In", "In", "In", "In", "P", "P", "P", "P", "P", "In", "In", "In", "In", "In", "As", "As", "As", "As", "As", "In", "In", "In", "In", "In", "P", "P", "P", "P", "P", "In", "In", "In", "In", "In", "As", "As", "As", "As", "As", "In", "In", "In", "In", "In", "P", "P", "P", "P", "P", "In", "In", "In", "In", "In", "As", "As", "As", "As", "As", "In", "In", "In", "In", "In", "P", "P", "P", "P", "P", "In", "In", "In", "In", "In", "As", "As", "As", "As", "As", "Ga", "Ga", "Ga", "Ga", "Ga", "Ga", "P", "P", "Ga", "Ga", "Ga", "Ga", "Ga", "Ga", "Ga", "Ga", "Ga", "Ga", "Ga", "Ga", "Ga", "Ga", "Ga", "Ga", "Ga", "Ga", "Ga", "Ga", "Ga", "Ga", "Ga", "Ga", "Ga", "Ga", "Ga", "Ga", "Ga", "Ga", "Ga", "Ga", "Ga", "Ga", "Ga", "Ga", "Ga", "Ga", "Ga", "Ga", "Ga"], "cartesian_positions_angstrom": [[-5.047, -3.037, -17.338], [-6.945, 2.703, -17.053], [-4.314, -0.536, -17.137], [-7.792, -3.196, -17.083], [-11.046, -2.212, -16.984], [-5.256, -6.472, -16.969], [-7.686, 0.208, -16.969], [-1.686, -0.535, -16.872], [-10.369, 0.308, -16.825], [-8.46, -5.726, -16.701], [-7.383, -1.593, -15.158], [-1.761, -2.174, -14.928], [-5.443, -3.388, -14.942], [-5.158, -0.432, -14.796], [-6.107, -5.804, -14.656], [-6.502, 3.214, -14.637], [-10.861, -2.755, -14.556], [-4.236, 2.087, -14.085], [-3.748, -2.268, -13.612], [-8.379, 2.182, -13.514], [-8.896, -2.011, -13.462], [-4.27, -6.424, -13.314], [-8.526, -4.293, -12.25], [-4.209, 0.022, -12.15], [-8.509, 0.076, -12.031], [-4.136, -4.286, -11.922], [-0.063, -0.057, -11.909], [-6.41, -4.213, -10.599], [-6.33, -0.03, -10.569], [-10.571, -4.277, -10.524], [-2.203, 0.024, -10.451], [-10.544, 0.027, -10.384], [-6.358, 2.101, -8.972], [-10.61, -2.17, -8.941], [-6.38, -6.298, -8.964], [-6.376, -2.133, -8.972], [-2.134, -2.089, -8.899], [-8.495, -6.372, -7.501], [-8.495, -2.124, -7.501], [-4.247, -6.372, -7.501], [-4.247, -2.124, -7.501], [-8.495, 2.124, -7.501], [-8.495, -4.248, -6.048], [-8.495, 0.0, -6.048], [-4.247, -4.248, -6.048], [-4.247, 0.0, -6.048], [0.0, 0.0, -6.048], [-10.618, -4.248, -4.501], [-10.618, 0.0, -4.501], [-6.371, -4.248, -4.501], [-6.371, 0.0, -4.501], [-2.124, 0.0, -4.501], [-6.371, 2.124, -2.952], [-10.618, -2.124, -2.952], [-6.371, -6.372, -2.952], [-6.371, -2.124, -2.952], [-2.124, -2.124, -2.952], [-8.495, -6.372, -1.5], [-8.495, -2.124, -1.5], [-4.247, -6.372, -1.5], [-4.247, -2.124, -1.5], [-8.495, 2.124, -1.5], [-8.495, -4.248, -0.047], [-8.495, 0.0, -0.047], [-4.247, -4.248, -0.047], [-4.247, 0.0, -0.047], [0.0, 0.0, -0.047], [-10.618, -4.248, 1.5], [-10.618, 0.0, 1.5], [-6.371, -4.248, 1.5], [-6.371, 0.0, 1.5], [-2.124, 0.0, 1.5], [-6.371, 2.124, 3.048], [-10.618, -2.124, 3.048], [-6.371, -6.372, 3.048], [-6.371, -2.124, 3.048], [-2.124, -2.124, 3.048], [-8.495, -6.372, 4.501], [-8.495, -2.124, 4.501], [-4.247, -6.372, 4.501], [-4.247, -2.124, 4.501], [-8.495, 2.124, 4.501], [-8.495, -4.248, 5.954], [-8.495, 0.0, 5.954], [-4.247, -4.248, 5.954], [-4.247, 0.0, 5.954], [0.0, 0.0, 5.954], [-10.618, -4.248, 7.501], [-10.618, 0.0, 7.501], [-6.371, -4.248, 7.501], [-6.371, 0.0, 7.501], [-2.124, 0.0, 7.501], [-6.374, 2.126, 9.05], [-10.622, -2.122, 9.046], [-6.375, -6.373, 9.047], [-6.376, -2.123, 9.045], [-2.127, -2.124, 9.05], [-8.498, -2.126, 10.496], [-4.25, -6.368, 10.501], [-4.254, -2.144, 10.498], [-8.494, -6.365, 10.503], [-8.497, 2.11, 10.508], [-4.28, -0.009, 11.928], [-8.464, -4.239, 11.954], [0.022, -0.0, 11.938], [-8.528, -0.017, 11.964], [-4.258, -4.255, 11.972], [-10.586, -4.303, 13.508], [-6.398, -0.03, 13.513], [-2.149, -4.241, 13.552], [-2.13, 0.008, 13.452], [-6.364, -4.21, 13.588], [-10.544, -2.167, 14.783], [-6.386, 2.064, 14.874], [-2.113, -2.06, 14.854], [-6.326, -2.081, 14.949], [-6.479, -6.378, 14.798], [-8.511, 2.151, 16.169], [-4.282, 1.945, 16.017], [-4.184, -1.939, 16.053], [-8.545, -2.062, 16.292], [-4.226, -6.832, 16.07], [-3.83, 0.028, 17.339], [-8.873, -4.754, 17.513], [-11.427, -4.574, 17.56], [-3.989, -3.618, 17.655], [-1.332, -0.14, 17.601], [-5.723, -5.559, 17.697], [-6.89, -3.183, 17.879], [-10.85, -1.479, 17.648], [-8.858, 0.333, 17.83], [-7.974, -2.265, 19.985], [-10.559, 1.013, 19.768], [-4.655, 0.212, 19.743], [-11.396, -4.904, 20.066], [-5.499, -5.767, 20.15], [-10.608, -2.349, 20.002], [-4.754, -3.183, 20.036], [-7.269, 0.268, 19.838], [-1.297, -0.689, 20.058], [-8.182, -5.649, 19.851], [-3.343, -4.848, 21.6], [-6.024, -1.398, 21.61], [-8.507, 1.876, 21.617], [-6.969, -7.434, 21.506], [-9.353, -4.015, 21.631], [-9.202, -0.608, 21.699], [-3.356, -1.498, 21.523], [-5.826, 1.853, 21.54], [-12.646, -3.159, 21.59], [-6.753, -4.023, 21.637], [-6.331, -1.104, 24.101], [-8.773, 2.341, 24.04], [-7.216, -6.944, 23.921], [-9.72, -3.672, 24.058], [-3.716, -4.397, 24.05], [-8.976, -1.065, 24.165], [-2.992, -1.863, 23.972], [-5.621, 1.545, 24.016], [-12.259, -3.524, 23.983], [-6.379, -4.399, 24.06]]}, "structure_relaxed_in_r2scan": {"lattice_angstrom": [[-8.495, 4.248, 0.0], [-4.247, -8.496, 0.0], [3.501, 2.945, 42.729]], "species": ["Ga", "Ga", "Ga", "Ga", "Ga", "Ga", "Ga", "Ga", "Ga", "Ga", "Ga", "Ga", "Ga", "Ga", "Ga", "Ga", "Ga", "Ga", "P", "P", "P", "P", "In", "In", "In", "In", "In", "As", "As", "As", "As", "As", "In", "In", "In", "In", "In", "P", "P", "P", "P", "P", "In", "In", "In", "In", "In", "As", "As", "As", "As", "As", "In", "In", "In", "In", "In", "P", "P", "P", "P", "P", "In", "In", "In", "In", "In", "As", "As", "As", "As", "As", "In", "In", "In", "In", "In", "P", "P", "P", "P", "P", "In", "In", "In", "In", "In", "As", "As", "As", "As", "As", "In", "In", "In", "In", "In", "P", "P", "P", "P", "P", "In", "In", "In", "In", "In", "As", "As", "As", "As", "As", "Ga", "Ga", "Ga", "Ga", "Ga", "Ga", "P", "P", "Ga", "Ga", "Ga", "Ga", "Ga", "Ga", "Ga", "Ga", "Ga", "Ga", "Ga", "Ga", "Ga", "Ga", "Ga", "Ga", "Ga", "Ga", "Ga", "Ga", "Ga", "Ga", "Ga", "Ga", "Ga", "Ga", "Ga", "Ga", "Ga", "Ga", "Ga", "Ga", "Ga", "Ga", "Ga", "Ga", "Ga", "Ga", "Ga", "Ga", "Ga"], "cartesian_positions_angstrom": [[-5.0, -3.046, -17.336], [-6.972, 2.684, -17.05], [-4.261, -0.572, -17.176], [-7.798, -3.175, -17.112], [-11.04, -2.205, -16.984], [-5.233, -6.475, -16.962], [-7.757, 0.155, -16.998], [-1.654, -0.561, -16.864], [-10.402, 0.325, -16.789], [-8.498, -5.71, -16.76], [-7.409, -1.583, -15.177], [-1.775, -2.183, -14.888], [-5.45, -3.369, -14.951], [-5.146, -0.424, -14.848], [-6.104, -5.803, -14.66], [-6.552, 3.19, -14.654], [-10.877, -2.784, -14.559], [-4.263, 2.081, -14.137], [-3.764, -2.273, -13.578], [-8.388, 2.173, -13.481], [-8.905, -2.021, -13.473], [-4.276, -6.422, -13.306], [-8.49, -4.303, -12.286], [-4.195, 0.009, -12.165], [-8.502, 0.054, -12.029], [-4.11, -4.301, -11.912], [-0.067, -0.055, -11.904], [-6.394, -4.212, -10.595], [-6.321, -0.024, -10.571], [-10.555, -4.284, -10.544], [-2.204, 0.024, -10.444], [-10.53, 0.018, -10.373], [-6.36, 2.108, -8.98], [-10.606, -2.185, -8.948], [-6.377, -6.297, -8.966], [-6.374, -2.13, -8.976], [-2.136, -2.095, -8.902], [-8.495, -6.372, -7.501], [-8.495, -2.124, -7.501], [-4.247, -6.372, -7.501], [-4.247, -2.124, -7.501], [-8.495, 2.124, -7.501], [-8.495, -4.248, -6.048], [-8.495, 0.0, -6.048], [-4.247, -4.248, -6.048], [-4.247, 0.0, -6.048], [0.0, 0.0, -6.048], [-10.618, -4.248, -4.501], [-10.618, 0.0, -4.501], [-6.371, -4.248, -4.501], [-6.371, 0.0, -4.501], [-2.124, 0.0, -4.501], [-6.371, 2.124, -2.952], [-10.618, -2.124, -2.952], [-6.371, -6.372, -2.952], [-6.371, -2.124, -2.952], [-2.124, -2.124, -2.952], [-8.495, -6.372, -1.5], [-8.495, -2.124, -1.5], [-4.247, -6.372, -1.5], [-4.247, -2.124, -1.5], [-8.495, 2.124, -1.5], [-8.495, -4.248, -0.047], [-8.495, 0.0, -0.047], [-4.247, -4.248, -0.047], [-4.247, 0.0, -0.047], [0.0, 0.0, -0.047], [-10.618, -4.248, 1.5], [-10.618, 0.0, 1.5], [-6.371, -4.248, 1.5], [-6.371, 0.0, 1.5], [-2.124, 0.0, 1.5], [-6.371, 2.124, 3.048], [-10.618, -2.124, 3.048], [-6.371, -6.372, 3.048], [-6.371, -2.124, 3.048], [-2.124, -2.124, 3.048], [-8.495, -6.372, 4.501], [-8.495, -2.124, 4.501], [-4.247, -6.372, 4.501], [-4.247, -2.124, 4.501], [-8.495, 2.124, 4.501], [-8.495, -4.248, 5.954], [-8.495, 0.0, 5.954], [-4.247, -4.248, 5.954], [-4.247, 0.0, 5.954], [0.0, 0.0, 5.954], [-10.618, -4.248, 7.501], [-10.618, 0.0, 7.501], [-6.371, -4.248, 7.501], [-6.371, 0.0, 7.501], [-2.124, 0.0, 7.501], [-6.379, 2.125, 9.046], [-10.628, -2.123, 9.047], [-6.373, -6.375, 9.046], [-6.383, -2.125, 9.04], [-2.128, -2.127, 9.047], [-8.503, -2.13, 10.487], [-4.255, -6.364, 10.5], [-4.262, -2.149, 10.482], [-8.5, -6.369, 10.486], [-8.5, 2.1, 10.494], [-4.299, -0.016, 11.904], [-8.476, -4.246, 11.942], [0.017, -0.01, 11.918], [-8.54, -0.023, 11.956], [-4.273, -4.248, 11.973], [-10.601, -4.309, 13.471], [-6.41, -0.041, 13.493], [-2.158, -4.244, 13.531], [-2.148, -0.003, 13.404], [-6.387, -4.208, 13.577], [-10.563, -2.179, 14.767], [-6.399, 2.063, 14.836], [-2.099, -2.059, 14.823], [-6.34, -2.075, 14.952], [-6.464, -6.408, 14.739], [-8.509, 2.167, 16.188], [-4.273, 1.929, 15.977], [-4.184, -1.974, 16.027], [-8.593, -2.098, 16.304], [-4.248, -6.713, 16.113], [-3.847, 0.003, 17.308], [-8.899, -4.743, 17.414], [-11.438, -4.489, 17.606], [-4.109, -3.64, 17.66], [-1.326, -0.088, 17.609], [-5.812, -5.678, 17.854], [-6.888, -3.192, 17.908], [-10.885, -1.467, 17.772], [-8.786, 0.289, 17.8], [-7.93, -2.288, 20.033], [-10.47, 1.011, 19.775], [-4.667, 0.187, 19.722], [-11.392, -4.89, 20.088], [-5.488, -5.704, 20.294], [-10.604, -2.325, 20.125], [-4.658, -3.172, 20.099], [-7.292, 0.278, 19.881], [-1.257, -0.633, 20.062], [-8.156, -5.605, 19.779], [-3.312, -4.816, 21.667], [-6.001, -1.373, 21.641], [-8.513, 1.874, 21.629], [-7.02, -7.407, 21.498], [-9.326, -4.059, 21.643], [-9.156, -0.62, 21.754], [-3.305, -1.46, 21.548], [-5.777, 1.862, 21.535], [-12.66, -3.123, 21.646], [-6.725, -3.954, 21.704], [-6.337, -1.087, 24.127], [-8.746, 2.333, 24.045], [-7.216, -6.958, 23.916], [-9.675, -3.673, 24.071], [-3.688, -4.374, 24.107], [-8.95, -1.06, 24.204], [-2.95, -1.842, 24.002], [-5.653, 1.527, 24.011], [-12.216, -3.566, 23.999], [-6.381, -4.437, 24.117]]}}], "notes_on_the_results": {"notes": ["in cells 1, 2, 3 and 4 the two interfaces together are rich in the semiconductor's anions, as the search could choose among a face's endings and add atoms; a real contact with fewer to draw on could have another barrier", "at electron barriers under 0.10 eV the Fermi level is inside r²SCAN's own conduction band, whose electrons may hold the barrier up", "the search could add or remove atoms at the chemical potentials given, as if from a reservoir, and the interface energy includes what that gained; had the two crystals been their only source, with pure elements left over or the alloy's proportions shifted, the same cells would give 0.45 J/m², or less if those elements reacted in turn", "in cell 1 the thin contact has sheared, changed its structure or lost its order, as most atoms in its middle have left its crystal's sites, and the interface energy includes what that gained", "along (001) this ordered alloy is a stack of pure planes, and the search tried only three of each face's four endings, so which parent compound's layer meets the contact, and a surplus of up to a plane, may come from that limit or from only a slight preference"]}, "run_times": ["structure search with the learned potential PET-MAD, 4 runs (62 to 161 atoms): 326 to 1,259 s each on 16 vCPUs (AMD EPYC).", "r²SCAN relaxation in our DFT code, 4 runs (62 to 161 atoms): 102 to 307 s each on 16 vCPUs (AMD EPYC).", "r²SCAN single point in our DFT code (149 atoms): 378 s on 60 vCPUs (AMD EPYC).", "r²SCAN single point in our DFT code, 2 runs (62 to 70 atoms): 64 to 92 s each on 16 vCPUs (AMD EPYC, Intel Xeon).", "r²SCAN single point in our DFT code (161 atoms): 225 s on 60 vCPUs (AMD EPYC)."]}